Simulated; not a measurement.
{"material": "an amorphous solid of 65.0% SiO₂, 5.0% B₂O₃, 17.6% Na₂O, 7.5% CaO, 4.9% MgO by moles", "nominal_atomic_percent": {"B": 3.36, "Ca": 2.52, "Mg": 1.65, "Na": 11.83, "O": 58.8, "Si": 21.84}, "how_its_cells_were_made": "The learned potential PET-MAD-S 1.6 cooled 6 melts of about 101 atoms (starting temperature 3900 to 4500 K) at 110 to 120 K/ps, with its pressure corrected to DFT's, to 45% of their starting temperature, and then to 300 K in a few ps. VASP, in r²SCAN+rVV10 without spin, then relaxed each glass's atoms and volume at 0 K. Springs kept the hot anions from pairing. So fast a quench leaves more disorder than a real glass has, and the composition may really crystallise or unmix.", "caution": "Some of these results are doubtful; see the notes after them.", "cells": 6, "density": {"method": "The volume that VASP's r²SCAN+rVV10 gave after the learned potential's quench.", "known_error": "It was 4% from the measured density (root mean square) in 45 oxide glasses and dense films.", "g_per_cm3": 2.41}, "thermal_conductivity": {"method": "Calculated by the harmonic theory of Allen and Feldman, in r²SCAN+rVV10 without spin, by our plane-wave PAW DFT code. That relaxed each cell's atoms again at its volume, to 0.003 eV/Å, and found its force constants by perturbation theory, at 500 eV and Γ. They were interpolated to 4×4×4 wavevectors, with the long-ranged forces of the Born charges. A mode's diffusivity sums its couplings to the others by the heat flux, and we gave that sum's delta function a Gaussian's standard deviation of 1.2 to 1.3 meV, which is four spacings of the lower half of the modes. The modes have Bose–Einstein statistics, and the structure is frozen at every temperature. Anharmonicity, the long free paths of sound waves, any electrons' heat and a film's interfaces are left out.", "known_error": "It usually reads low, and it failed its check on films. For about 55 bulk oxide glasses at room temperature, it gave a median 0.8 of the measured value, and 0.65 to 1.1 for eight in ten. About a quarter of those were measured as diffusivities, which we multiplied by our own heat capacities. For 19 oxide and nitride films the median was 0.8 too, but that range was 0.5 to 1.6, and it predicted the changes between one laboratory's films no better than assuming none. In–Zn and In–Ga–Zn oxides read 0.45 to 0.75, and no oxide of Hf or Zr could be checked. Other temperatures are nearly unchecked, and the cold values can be much lower still, as Si₃N₄'s was at 100 K.", "numerical_tests": "In tests on three to fourteen oxide cells each, other k-points, a higher cutoff or HSE06 moved the value at 300 K by under 2%. Twice the atoms moved Al₂O₃'s by 2%, and SiO₂'s by −1 ± 8%. VASP's force constants, with our own sum, agreed within 3% in two cells.", "at_300_k_w_per_m_k": 0.777, "its_standard_error_over_the_cells": 0.02, "by_cell_at_300_k_w_per_m_k": {"1": 0.777, "2": 0.814, "3": 0.746, "4": 0.72, "5": 0.806, "6": 0.798}, "thermal_diffusivity_at_300_k_mm2_per_s": 0.399, "by_temperature_w_per_m_k": {"100 K": 0.431, "150 K": 0.573, "200 K": 0.665, "250 K": 0.729, "300 K": 0.777, "400 K": 0.841, "500 K": 0.882, "600 K": 0.908}}, "minimum_thermal_conductivity": {"method": "Cahill and Pohl's formula, for comparison, with the speeds of sound from Voigt's averages of VASP's r²SCAN+rVV10 elastic constants. For those a learned potential proposed how the ions follow a strain.", "known_error": "For about 75 oxides and nitrides, the value at 300 K was a median 1.0 times the measured one, and 0.7 to 1.6 for eight in ten. Such cells' Young's moduli average about a fifth under the measured ones, so the speeds are probably a tenth low.", "longitudinal_and_transverse_speeds_km_per_s": [5.33, 3.03], "at_300_k_w_per_m_k": 0.97, "at_high_temperature_w_per_m_k": 1.1}, "thermodynamics": {"method": "Our harmonic sums over the same r²SCAN+rVV10 modes of our DFT code, at constant volume.", "known_error": "They weren't checked against measurements. They leave out anharmonicity, expansion, the glass transition and the configurational entropy.", "heat_capacity_j_per_g_k": {"100 K": 0.339, "150 K": 0.5, "200 K": 0.625, "250 K": 0.726, "300 K": 0.808, "400 K": 0.931, "500 K": 1.01, "600 K": 1.07}, "vibrational_entropy_at_300_k_j_per_k_and_mole_of_atoms": 17.1, "zero_point_energy_mev_per_atom": 92.2}, "vibrations": {"method": "Our sums over the same harmonic r²SCAN+rVV10 modes and Allen–Feldman diffusivities of our DFT code, with the cells pooled. A participation ratio is 1 where all atoms share a mode's energy equally.", "known_error": "They weren't checked against measurements. In four cells of various glasses, VASP's wavenumbers agreed within about 5 cm⁻¹ (root mean square). So small a cell describes the lowest band poorly, and overstates a localised mode's participation ratio.", "columns": ["per cent of the modes", "their mean diffusivity in mm²/s", "per cent of the conductivity at 300 K", "their mean participation ratio at Γ", "per cent of the infrared intensity at Γ, by the Born charges of every cell"], "by_wavenumber_per_cm": {"0 to 100": [8.2, 0.704, 22.2, 0.32, 0.6], "100 to 200": [16.4, 0.514, 31.1, 0.34, 2.1], "200 to 300": [14.2, 0.414, 20.3, 0.38, 3.7], "300 to 400": [11.7, 0.31, 11.1, 0.41, 4.7], "400 to 500": [10.7, 0.281, 8.0, 0.41, 9.4], "500 to 600": [6.1, 0.157, 2.2, 0.28, 3.6], "600 to 700": [4.4, 0.181, 1.4, 0.28, 3.1], "700 to 800": [5.8, 0.17, 1.4, 0.23, 5.6], "800 to 900": [2.8, 0.076, 0.3, 0.14, 3.8], "900 to 1000": [5.0, 0.103, 0.4, 0.12, 21.6], "1000 to 1100": [8.4, 0.19, 1.0, 0.2, 23.3], "1100 to 1200": [4.3, 0.23, 0.5, 0.14, 10.6], "1200 to 1300": [0.8, 0.093, 0.0, 0.05, 2.0], "1300 to 1400": [0.3, 0.065, 0.0, 0.02, 1.3], "1400 to 1500": [0.9, 0.061, 0.0, 0.02, 4.2], "1500 to 1600": [0.1, 0.007, 0.0, 0.02, 0.1], "1900 to 2000": [0.1, 0.009, 0.0, 0.02, 0.3]}}, "dielectric_response": {"method": "Perturbation theory in r²SCAN+rVV10 by our DFT code, on a shifted 2×2×2 mesh, with the ions' part from the harmonic modes at Γ. One soft mode can dominate that part in a cell, so these are medians over every cell.", "known_error": "These weren't themselves checked against measurements. In 356 oxide cells both constants were a median 2% above those of a method in VASP, whose static constant erred by about 25% against measured oxides. That one was 1.6 to 1.8 times too high for five of nine films with much La or Zr, and only 0.4 to 0.6 of the four highest measured constants, those of Nb₂O₅, SrTa₂O₆, LaLuO₃ and a bismuth borate.", "electronic_dielectric_constant": 2.31, "static_dielectric_constant": 6.13, "mean_born_charges_e": {"B": 2.03, "Ca": 2.3, "Mg": 1.91, "Na": 1.08, "O": -1.61, "Si": 3.03}}, "notes_on_the_results": {"caution": ["In these cells, as last relaxed in r²SCAN+rVV10 by our DFT code, boron has only two neighbours within 2 Å at 1 of 20 sites. The learned potential's fast quench often leaves such atoms, which a real glass needn't have. In r²SCAN+rVV10, cells with them typically have a harmonic mode at 1,800 to 2,100 cm⁻¹, which cells without them lack."]}, "run_times": ["r²SCAN+rVV10 relaxation, perturbation theory with a field and Allen–Feldman sums in our DFT code, 6 runs (98 to 103 atoms): 414 to 501 s each on 16 vCPUs (AMD EPYC)."]}